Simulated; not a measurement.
{"formula": "Pu7AsCl12", "space_group": "R-3", "property": "magnetic ground state among collinear orders", "method": {"name": "r²SCAN+U (U = 1 eV on Pu)", "program": "dft", "known_error": "Our tests don't give its error for the magnetic order of a compound of Np or Pu, and it can choose the wrong order, or give one to a crystal that really has none."}, "notes": ["The moments are spins alone, and a site's is that within a sphere whose radius is about 0.4 of its atom's shortest bond.", "A label such as Pu1 counts that element's sites, in the structure's order.", "The values with spin–orbit coupling rest on a further run, with no atom moved and the spins started along c. All the others leave it out. A small change in an actinide's spin doesn't show that the coupling matters little.", "The polarisation is averaged over about 0.1 eV.", "The moments on plutonium are the spins alone, without the orbital moment, which opposes the spin and is usually as large or larger. The real moments on plutonium, and their order, may be quite different, and in many such metals they vanish. With five 5f electrons plutonium's real moment is about 1 μB at most, and with six it is zero, so a larger spin here doesn't mean a larger real moment."], "caution": "Some of these results are doubtful; see the notes after them.", "values": {"magnetic_order": "ferromagnetic", "kind_of_order_is_decided_in_this_method": true, "net_moment_μB_per_formula_unit": 41.0, "magnetisation_T": 0.72, "site_moments_μB": {"Pu1": 5.43, "Pu2": 5.32, "As": -0.14}, "spin_polarisation_at_fermi_level_percent": 100, "whole_band_gap_of_the_insulating_spin_eV": 3.51, "with_spin_orbit": {"sizes_of_spin_moments_μB": {"Pu": {"from": 5.11, "to": 5.23}}, "net_spin_moment_μB_per_formula_unit": 40.05}, "without_it_on_the_same_k_points": {"sizes_of_spin_moments_μB": {"Pu": {"from": 5.32, "to": 5.43}}, "net_spin_moment_μB_per_formula_unit": 41.0}, "list_of_orders": [{"order": "parallel spins", "energy_meV_per_magnetic_atom": 0}, {"order": "spins opposed in none of the Pu2–Pu2 pairs at 4.14 Å, none of the Pu1–Pu2 pairs at 4.25 Å, 2/3 of the Pu2–Pu2 pairs at 4.33 Å and 2/3 at 5.73 Å", "energy_meV_per_magnetic_atom": 6.3}, {"order": "spins opposed in none of the Pu2–Pu2 pairs at 4.14 Å, all of the Pu1–Pu2 pairs at 4.25 Å, none of the Pu2–Pu2 pairs at 4.33 Å and none at 5.73 Å", "energy_meV_per_magnetic_atom": 15.1}, {"order": "spins opposed in all of the Pu2–Pu2 pairs at 4.14 Å, none of the Pu1–Pu2 pairs at 4.25 Å, none of the Pu2–Pu2 pairs at 4.33 Å and all at 5.73 Å", "energy_meV_per_magnetic_atom": 47}]}, "structure": {"cell": {"a": 14.917, "c": 10.36}, "sites": [["Pu", "3a", 0, 0, 0], ["Pu", "18f", 0.0362, 0.1771, 0.3376], ["As", "3b", 0, 0, 0.5], ["Cl", "18f", 0.0279, 0.5797, 0.1548], ["Cl", "18f", 0.0353, 0.1642, 0.8263]], "relaxed_in": "r²SCAN+U (U = 1 eV on Pu)", "starting_structure": "a calculated one from the Alexandria database"}, "ground_state": {"method": "r²SCAN+U", "program": "dft", "energy_above_hull_meV_per_atom": 36}, "notes_on_the_results": {"notes": ["By their coarse meshes of k-points, the list's energies can be several meV off.", "The lowest calculated mixture of competing phases rests on the fitted energy of Pu, with which that metal's compounds can be off by 1 eV for each of its atoms. Alloys and other metal-rich compounds of Pu are left out in r²SCAN+U, and one of them might lower the mixture.", "The pairs that Cl bridges at over 140° are Pu–Cl–Pu at 5.73 Å (170°).", "This is the lowest state found from ten collinear starts. The list's distances and energies, per Pu, are from rougher runs with fewer k-points, on the structure relaxed from parallel spins. The list leaves out further states, from +23 up.", "The electrons with a U may settle in several states, and this is the lowest that a search found in this cell.", "It is a half-metal, with its gap in the minority spin.", "The crystal comes out as a metal with its U, which suits insulators: a U favours moments, and an order of charges or orbitals that would open a gap can be missed.", "Spin–orbit coupling takes the ground state's density of states at the Fermi level from 0.37 to 0.73 per eV per atom. So large a change may come from a sharp peak, and is then unreliable."]}}